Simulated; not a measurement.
{"formula": "VS4", "space_group": "C2/c", "property": "lattice thermal conductivity", "of": {"temperature_K": 300}, "method": {"name": "the phonons' Boltzmann equation with three-phonon, four-phonon and isotope scattering but none by spins, and wave-like tunnelling between branches, on forces from r²SCAN+rVV10", "program": "The DFT code, phono3py 4.13 and FourPhonon 1.3, with our own scripts for the force constants", "known_error": "In our test of r²SCAN+rVV10 near 300 K on 14 crystals of layers or chains, and none of molecules, it was typically a factor of 1.4 from the measured value, and mostly too high. None of those was a metal or a magnet, or held hydrogen."}, "notes": ["The conductivity is a mean over directions, for the perfect lattice as it is at 0 K, whether or not that survives to this temperature.", "The force constants were fitted to the forces in 36 randomly displaced supercells, with Born charges found by perturbation theory with PBEsol+U, on the crystal as relaxed in that.", "Across weak bonds the value is the least sure: in three layered crystals, other random supercells moved it by 11 to 24%, and the ratio of the best direction to the worst by up to 37%.", "The forces are those of the antiferromagnetic state that was calculated, at 0 K. Heat that the spins carry is left out, and so is their scattering of phonons. That scattering would lower the lattice's part, above all where the spins are disordered. In our test at 300 K, MnF₂, MnO and MnTe, and NiO and Fe₂O₃ with a U, came out at 0.7 to 1.4 times their measured conductivities, but Cr₂O₃ at 3.4 times.", "The strongest bonds set the cubic forces' share, which says little of a loosely held atom.", "The carriers' medians are weighted by the heat that each mode carries, and that of the free path needn't be the product of the other two. These medians follow whichever modes still carry the heat, so more scattering can raise them.", "The carriers' speed along a direction is only its part that way, and the figures that name no direction are of the mean.", "Branches are counted from the lowest at each wavevector.", "The phonons' mesh has 350 wavevectors, and a listed mode's share of the heat is that of all its equivalent wavevectors together. The modes nearest Γ also stand for the longer waves that the mesh misses, so their shares, and those of the lowest frequencies, depend on the mesh.", "Tunnelling between branches is in the conductivity, and is left out of the shares of the heat and of the medians. Tunnelling isn't calculated again for any figure in grains, with one isotope or without four-phonon scattering.", "The grains' walls are taken to scatter every phonon.", "The heat capacity and the diffusivity too are the vibrations' alone.", "Wavevectors q are in the reciprocal axes of the conventional cell.", "The remaining notes are on the crystal's structure and ground state.", "Without a U, the gap in r²SCAN+rVV10 of a compound with moments on an open d shell can be several times too narrow.", "r²SCAN+rVV10 can choose the wrong magnetic order, or give one to a crystal that really has none."], "structure": {"cell": {"a": 12.807, "b": 10.345, "c": 6.792, "beta": 110.87}, "sites": [["V", "8f", 0.1259, 0.2486, 0.3759], ["S", "8f", 0.0168, 0.3464, 0.0278], ["S", "8f", 0.0318, 0.1509, 0.0422], ["S", "8f", 0.2225, 0.2021, 0.7443], ["S", "8f", 0.247, 0.0687, 0.5467]], "relaxed_in": "r²SCAN+rVV10", "starting_structure": "a measured one from the Crystallography Open Database"}, "values": {"conductivity_W_per_m_K": 6.8, "conductivity_by_axis_W_per_m_K": {"a": 14, "b": 1.1, "c": 1.8}, "principal_conductivities_W_per_m_K": [1.1, 1.1, 18], "isotopically_pure_conductivity_W_per_m_K": 6.8, "conductivity_in_100_nm_grains_W_per_m_K": 4.7, "lattice_thermal_diffusivity_mm2_per_s": 4.1, "isochoric_heat_capacity_MJ_per_m3_K": 1.68, "heat_carriers": {"median_free_path_nm": 37, "median_speed_km_per_s": 3.4, "median_lifetime_ps": 10, "percent_of_heat_capacity_that_carries_half_the_heat": 1.8}, "heat_carriers_along_the_best_direction": {"median_speed_km_per_s": 3.6, "median_lifetime_ps": 9.8, "percent_of_heat_capacity_that_carries_half_the_heat": 1.6}, "heat_carriers_along_the_worst_direction": {"median_speed_km_per_s": 1.3, "median_lifetime_ps": 14, "percent_of_heat_capacity_that_carries_half_the_heat": 0.37}, "frequency_below_which_heat_is_carried_cm-1": {"50%": 60, "90%": 138}, "percent_of_heat_by_frequency_cm-1": {"0 to 20": 5, "20 to 40": 29, "40 to 60": 16, "60 to 80": 9, "80 to 100": 14, "100 to 120": 12, "120 to 140": 6, "140 to 160": 4, "160 to 180": 2, "over 180": 4}, "percent_of_heat_by_branch": {"1": 16, "2": 13, "3": 18, "4": 3, "5": 4, "6": 5, "7 to 60": 41}, "modes_that_carry_the_most_heat": [{"branch": 3, "at": "q = (1/5, 1/5, 0)", "equivalent_wavevectors": 4, "frequency_cm-1": 37, "speed_km_per_s": 6.1, "lifetime_ps": 54, "percent_of_heat": 5.2}, {"branch": 3, "at": "q = (1/5, 0, 0)", "equivalent_wavevectors": 2, "frequency_cm-1": 36, "speed_km_per_s": 6.4, "lifetime_ps": 47, "percent_of_heat": 2.4}, {"branch": 3, "at": "q = (0, 0, 1/7)", "equivalent_wavevectors": 2, "frequency_cm-1": 28, "speed_km_per_s": 5.1, "lifetime_ps": 37, "percent_of_heat": 1.6}, {"branch": 3, "at": "q = (2/5, 1/5, −1/7)", "equivalent_wavevectors": 4, "frequency_cm-1": 49, "speed_km_per_s": 5.5, "lifetime_ps": 24, "percent_of_heat": 1.6}, {"branch": 2, "at": "q = (0, 2/5, 1/7)", "equivalent_wavevectors": 4, "frequency_cm-1": 30, "speed_km_per_s": 4.7, "lifetime_ps": 34, "percent_of_heat": 1.5}, {"branch": 1, "at": "q = (1/5, 1/5, −1/7)", "equivalent_wavevectors": 4, "frequency_cm-1": 17, "speed_km_per_s": 3.9, "lifetime_ps": 32, "percent_of_heat": 1.4}, {"branch": 2, "at": "q = (1/5, 0, −1/7)", "equivalent_wavevectors": 2, "frequency_cm-1": 15, "speed_km_per_s": 4.6, "lifetime_ps": 36, "percent_of_heat": 1.3}, {"branch": 3, "at": "q = (2/5, 0, −1/7)", "equivalent_wavevectors": 2, "frequency_cm-1": 48, "speed_km_per_s": 6.0, "lifetime_ps": 25, "percent_of_heat": 1.1}], "heat_capacity_weighted_anharmonic_linewidth_percent_of_frequency": 1.1, "cubic_forces_at_classical_thermal_displacements_percent_of_harmonic": 17, "four_phonon_percent_of_heat_carrying_phonons_scattering": 11, "tunnelling_percent_of_conductivity": 3}, "ground_state": {"method": "r²SCAN+rVV10", "program": "dft", "energy_above_hull_meV_per_atom": 0, "magnetic_order": "antiferromagnetic"}, "notes_on_the_results": {"notes": ["The direction of the lowest principal value lies along b.", "The conductivity would be 15% higher without four-phonon scattering, and 1% lower in the relaxation-time approximation.", "Our own correction for the longest sound waves, which phono3py's mesh samples poorly, gives 7% of the conductivity.", "A separate calculation of its harmonic spectrum, by frozen waves, found no imaginary mode at its own wavevectors."]}, "run_times": {"this_property": ["Drawing of randomly displaced supercells: 3 s on 4 vCPUs (AMD EPYC).", "r²SCAN+rVV10 single point, 39 runs (spin-polarised): from 32 s (200 atoms, 1 k-point) to 3.8 min (200 atoms, 2×2×2 k-mesh) on 16 vCPUs (AMD EPYC), summing to 49 min.", "r²SCAN+rVV10 single point (200 atoms, 2×2×2 k-mesh, spin-polarised): 3.2 min on 32 vCPUs (AMD EPYC).", "PBEsol+U single point, 2 runs (40 atoms, 16 k-points, spin-polarised): 12 to 14 s each on 16 vCPUs (AMD EPYC).", "PBEsol+U search for the lowest filling of the orbitals (40 atoms, 4 k-points, spin-polarised, light settings): 17 s on 4 vCPUs (AMD EPYC).", "PBEsol+U relaxation, 2 runs (40 atoms, spin-polarised): 29 s (54 k-points, 2 steps) and 35 s (16 k-points, 10 steps) on 16 vCPUs (AMD EPYC).", "PBEsol+U single point with band energies, 2 runs (40 atoms, 54 k-points, spin-polarised): 36 s (bands at 30 k-points) and 56 s (bands at 55 k-points) on 16 vCPUs (AMD EPYC).", "PBEsol+U DFPT permittivity and Born charges with their ground state (40 atoms, 24 k-points, 144-point k-mesh for the field's response in a reduced basis, spin-polarised): 25 min on 32 vCPUs (Intel Xeon).", "phono3py and FourPhonon, phonon Boltzmann transport with three-phonon scattering and randomly sampled four-phonon processes, after a fit of force constants to given forces (20 atoms, 350 three-phonon q-points): 4.4 min on 16 vCPUs (AMD EPYC).", "Together these used 30 vCPU-hours."]}}